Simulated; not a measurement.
{"material": "amorphous Ti₆₂Bi₁₇Te₂₁ oxide", "nominal_atomic_percent": {"Bi": 5.83, "O": 65.69, "Te": 7.2, "Ti": 21.27}, "how_its_cells_were_made": "The learned potential PET-MAD-S 1.6 cooled 6 melts of about 99 atoms (starting temperature 3000 to 3300 K) at 65 to 73 K/ps, with its pressure corrected to DFT's, to 45% of their starting temperature, and then to 300 K in a few ps. VASP, in r²SCAN+rVV10 without spin, then relaxed each glass's atoms and volume at 0 K. Springs kept the hot anions from pairing. So fast a quench leaves more disorder than a real glass has, and the composition may really crystallise or unmix.", "cell": "Number 3 of 6. One cell's values scatter about the glass's.", "atoms_in_the_cell": {"Bi": 6, "O": 65, "Te": 7, "Ti": 21}, "structure": {"method": "A learned potential's quench, last relaxed in r²SCAN+rVV10 by our DFT code.", "cubic_cell_side_angstrom": 11.039, "positions_angstrom": {"Bi": [[0.73, 8.73, 4.95], [6.23, 6.02, 8.89], [5.83, 8.47, 0.52], [1.87, 3.17, 1.47], [4.17, 6.59, 3.21], [5.63, 10.42, 4.78]], "O": [[6.86, 2.25, 10.23], [6.0, 3.68, 7.06], [2.51, 7.72, 8.36], [2.1, 7.12, 2.99], [1.16, 1.23, 8.11], [4.1, 3.02, 5.04], [7.48, 9.81, 5.96], [4.67, 2.72, 1.38], [4.17, 5.56, 8.02], [5.79, 7.68, 7.68], [7.41, 5.99, 4.35], [4.68, 0.94, 10.51], [10.79, 6.69, 4.36], [6.27, 1.29, 5.75], [0.26, 3.43, 0.03], [4.86, 1.11, 3.28], [10.08, 10.35, 8.69], [6.54, 3.62, 3.62], [3.83, 10.0, 1.48], [8.49, 2.82, 7.95], [5.19, 10.14, 7.06], [0.23, 2.19, 2.47], [10.15, 10.12, 4.3], [10.92, 5.84, 8.23], [9.93, 10.95, 1.61], [7.49, 10.9, 3.61], [10.22, 8.52, 6.39], [10.53, 7.62, 1.87], [3.36, 8.56, 6.06], [3.69, 4.5, 3.12], [5.94, 9.59, 9.68], [7.28, 4.38, 1.11], [1.87, 5.69, 6.37], [2.57, 2.63, 10.28], [9.5, 4.21, 3.21], [7.39, 7.32, 10.64], [8.24, 10.9, 10.82], [1.98, 3.21, 6.45], [0.79, 1.39, 4.75], [6.21, 10.92, 1.08], [8.09, 1.84, 1.63], [8.05, 8.98, 1.75], [7.35, 0.19, 8.4], [10.33, 3.8, 5.92], [7.93, 5.51, 7.53], [0.47, 3.58, 8.67], [9.96, 1.48, 9.8], [9.53, 0.73, 6.55], [2.61, 1.1, 1.46], [3.45, 0.67, 6.19], [9.95, 8.81, 10.71], [8.08, 6.57, 2.12], [2.01, 8.74, 0.01], [1.43, 10.32, 6.46], [0.89, 0.23, 10.81], [3.96, 6.0, 5.19], [4.32, 1.98, 8.24], [9.77, 5.9, 10.81], [4.4, 7.08, 10.58], [9.43, 1.54, 4.09], [6.08, 8.24, 3.6], [8.29, 8.36, 8.24], [1.26, 4.09, 4.03], [1.23, 10.23, 2.74], [1.65, 5.83, 10.57]], "Te": [[3.22, 10.0, 7.32], [8.27, 3.04, 0.23], [7.84, 3.94, 6.55], [10.16, 8.45, 8.26], [4.44, 2.75, 9.94], [0.4, 6.22, 2.69], [7.91, 7.77, 3.63]], "Ti": [[0.13, 5.05, 9.96], [0.79, 1.95, 9.69], [2.65, 7.33, 10.14], [10.14, 10.63, 10.68], [3.38, 6.7, 6.97], [8.0, 10.91, 1.82], [9.04, 7.43, 0.53], [0.51, 4.54, 7.09], [2.06, 10.28, 1.1], [8.77, 11.01, 5.09], [7.81, 4.78, 2.94], [6.71, 9.27, 7.76], [1.65, 1.29, 6.31], [4.49, 0.75, 1.51], [6.57, 0.26, 10.16], [4.98, 2.21, 6.49], [10.57, 3.03, 4.19], [8.98, 1.03, 8.21], [4.93, 3.01, 3.22], [2.72, 4.37, 5.07], [10.96, 0.46, 3.09]]}}, "density": {"method": "The volume that VASP's r²SCAN+rVV10 gave after the learned potential's quench.", "known_error": "It was 4% from the measured density (root mean square) in 45 oxide glasses and dense films.", "g_per_cm3": 5.18}, "thermal_conductivity": {"method": "Calculated by the harmonic theory of Allen and Feldman, in r²SCAN+rVV10 without spin, by our plane-wave PAW DFT code. That relaxed the cell's atoms again at its volume, to 0.003 eV/Å, and found its force constants by perturbation theory, at 500 eV and Γ. They were interpolated to 4×4×4 wavevectors, with the long-ranged forces of the Born charges. A mode's diffusivity sums its couplings to the others by the heat flux, and we gave that sum's delta function a Gaussian's standard deviation of 1.1 meV, which is four spacings of the lower half of the modes. The modes have Bose–Einstein statistics, and the structure is frozen at every temperature. Anharmonicity, the long free paths of sound waves, any electrons' heat and a film's interfaces are left out.", "known_error": "It usually reads low, and it failed its check on films. For about 55 bulk oxide glasses at room temperature, it gave a median 0.8 of the measured value, and 0.65 to 1.1 for eight in ten. About a quarter of those were measured as diffusivities, which we multiplied by our own heat capacities. For 19 oxide and nitride films the median was 0.8 too, but that range was 0.5 to 1.6, and it predicted the changes between one laboratory's films no better than assuming none. In–Zn and In–Ga–Zn oxides read 0.45 to 0.75, and no oxide of Hf or Zr could be checked. Other temperatures are nearly unchecked, and the cold values can be much lower still, as Si₃N₄'s was at 100 K.", "at_300_k_w_per_m_k": 0.748, "along_x_y_and_z_at_300_k_w_per_m_k": [0.757, 0.731, 0.755], "by_temperature_w_per_m_k": {"100 K": 0.342, "150 K": 0.492, "200 K": 0.605, "250 K": 0.688, "300 K": 0.748, "400 K": 0.824, "500 K": 0.867, "600 K": 0.894}}, "dielectric_response": {"method": "Perturbation theory in r²SCAN+rVV10 by our DFT code, on a shifted 2×2×2 mesh, with the ions' part from the harmonic modes at Γ. One soft mode can dominate that part in a cell.", "known_error": "These weren't themselves checked against measurements. In 356 oxide cells both constants were a median 2% above those of a method in VASP, whose static constant erred by about 25% against measured oxides. That one was 1.6 to 1.8 times too high for five of nine films with much La or Zr, and only 0.4 to 0.6 of the four highest measured constants, those of Nb₂O₅, SrTa₂O₆, LaLuO₃ and a bismuth borate.", "electronic_dielectric_constant": 5.16, "static_dielectric_constant": 24.6, "mean_born_charges_e": {"Bi": 4.43, "O": -2.57, "Te": 4.21, "Ti": 5.28}}, "run_times": ["r²SCAN+rVV10 relaxation, perturbation theory with a field and Allen–Feldman sums in our DFT code (99 atoms): 679 s on 16 vCPUs (AMD EPYC)."]}